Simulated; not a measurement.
{"formula": "Ge(SeO3)2", "space_group": "Pa-3", "property": "point defect", "of": {"defect": "As on Ge's site"}, "method": {"name": "HSE06 supercell at one k-point, with the atoms held where r²SCAN left them after a search in PBEsol, and corrected for its size", "program": "VASP 6.6.1, with our DFT code for the band gap and the permittivities, and pydefect 0.10.1 for the correction"}, "notes": ["Charges from +1 to −1 were calculated, in a supercell of 72 atoms whose images lie 11.0 Å apart. There, at one mean-value k-point, away from Γ, VASP relaxed eight defect structures with PBEsol, and then, with r²SCAN, the best at each charge that the defect held. A relaxation stops, often at its first step in the second functional, once it is predicted to gain under 4 meV more in the first or 8 meV in the second, and that gain is counted. One that runs out of steps may have up to 50 meV left. The size correction (after Kumagai and Oba) uses a static permittivity of 7.7.", "Only the nearest neighbours are listed, so longer bonds may be left out.", "The remaining notes are on the crystal's structure and ground state.", "The gap in r²SCAN is typically 20 to 30% too narrow, by our tests."], "caution": "Some of these results are doubtful; see the notes after them.", "values": {"host_band_gap_eV": 5.09, "stable_charges": [1, -1], "transition_levels": [{"charges": "+1/-1", "above_valence_band_eV": 3.67, "below_conduction_band_eV": 1.42}]}, "structure": {"cell": {"a": 7.799}, "sites": [["Ge", "4a", 0, 0, 0], ["Se", "8c", 0.3297, 0.3297, 0.3297], ["O", "24d", 0.0279, 0.7384, 0.4699]], "relaxed_in": "r²SCAN", "starting_structure": "a calculated one from the Materials Project"}, "ground_state": {"method": "r²SCAN", "program": "our DFT code", "energy_above_hull_meV_per_atom": 5, "magnetic_order": "none"}, "notes_on_the_results": {"notes": ["VASP then ran HSE06 on three of the defect's structures and on the perfect cell, with the atoms held. Those are the states that were stable in r²SCAN or might become so, and the hybrid hasn't tested any other charge. The valence-band top is the perfect cell's highest level, moved by r²SCAN's step from its k-point to the true top, and the gap of 5.1 eV is HSE06's by our DFT code.", "As the Fermi level rises through the gap, the defect's charge goes from +1 to −1. (+1/−1) lies 3.67 eV above the valence-band top and 1.42 eV below the conduction-band bottom. It takes more than one electron at once (negative U), and there the charge 0 lies 0.20 eV higher.", "Counting from the valence-band top, the study from r²SCAN's energies, in the same gap, has (+1/−1) at 3.64 eV.", "At a charge of +1, it has 6 O at 1.84 Å, where Ge had 6 O at 1.89 Å. At a charge of −1, it has 6 O at 2.05 to 2.11 Å, where Ge had 6 O at 1.89 Å.", "HSE06 often makes so wide a gap too narrow, by a few tenths of an eV or, in the widest, by over 2 eV, so levels may lie further from one edge or both than is given, and one just inside the true gap may be missed.", "The remaining notes are on the crystal's structure and ground state.", "The crystal lies 5 meV per atom above another structure of this formula, one from the Materials Project in space group P2_1/c."], "on_the_method": {"known_error": "Twenty donors' levels were 0.13 eV from measured ones on average, but the eight deeper than 0.1 eV were 0.3 off and the worst 1.2."}}, "run_times": {"this_property": ["Our DFT code, r²SCAN single point (36 atoms, 3×3×3 k-mesh): 11 s on 4 vCPUs (AMD EPYC).", "Our DFT code, HSE06 single point with band energies (36 atoms, 3×3×3 k-mesh, bands at 1 k-point): 56 s on 16 vCPUs (AMD EPYC).", "Our DFT code, r²SCAN single point with band energies (36 atoms, 54 k-points, bands at 4 k-points): 21 s on 4 vCPUs (AMD EPYC).", "Our DFT code, r²SCAN DFPT Γ-point phonons, permittivity and Born charges with their ground state (36 atoms, 3×3×3 k-mesh, further k-points of its own for the field's response): 76 s on 16 vCPUs (AMD EPYC).", "pydefect, finite-size charge corrections, 9 runs: 2 to 3 s each on 4 vCPUs (AMD EPYC), summing to 20 s.", "Its runs, timed or not, include those on the perfect crystal, and the semilocal search for the defect's structures."]}}